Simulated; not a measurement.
{"subject": "Diffusion of P along the Σ7 (21-30)[0001] symmetric tilt boundary of Ru (hcp)", "series": ["Solutes and the host's own atoms diffusing along the Σ7 (21-30)[0001] symmetric tilt boundary of Ru (hcp), in which the moving element changes", "Diffusion of P along grain boundaries of Ru (hcp), in which the boundary changes", "Diffusion of P along the Σ7 (21-30)[0001] symmetric tilt boundary of metals, in which the host changes"], "method": "Plane-wave PAW r²SCAN, at a cutoff of 450 eV, with no spin–orbit coupling, zero-point energy, tunnelling or entropy. The periodic cell has 108 sites and one defect, 8.3 Å from its images. Its size is fixed, as are the atoms at its second boundary, 12.2 Å away. The perfect crystal's cell has 96 sites, and meshes that are about as dense. A learned potential proposed the defect's forms and the hops between them, some of several atoms at once, within about 4.5 Å of the boundary. An optimiser of ours then relaxed on r²SCAN's forces the forms that might be lowest, and the forms and saddles of the lowest routes, aiming at 0.03 eV/Å, on 6 k-points and with a Gaussian smearing of 0.25 eV. Those runs had no spin. It passed by those of the host's hops that the potential, corrected by the case's DFT results, put about 0.3 eV or more under their route's top. For some lesser hop it found only a path that stays under the route's top, and no saddle. Hops in which atoms pass from site to site in a ring round the cell were left out. Each relaxed hop was traced from end to end, in steps that move no atom by more than about 1 Å, so a short one may have no points but its ends and its top. No frequencies were calculated. Each energy is a single point on 39 k-points, with a search for lower electronic states, extrapolated from a smearing of 0.15 eV. There the program solves a few k-points and interpolates to the rest, and the search's trials take a coarser mesh. The other methods are such single points on r²SCAN's deciding structures, on 39 k-points, scaled to their own volume of Ru: PBEsol (360 eV, lengths × 0.9954) and RPBE (360 eV, lengths × 1.0116). Lengths, charges and moments are r²SCAN's. A route is a chain of hops that carries P on without end, at least partly along the named direction, and its migration barrier is its highest point over that defect's lowest form. A guest and its vacancy or extra atom travel together, within about half the cell's width, so routes on which they part are left out. Each activation energy counts from the lowest state in its own cell, so where the boundary binds the mover it can have a higher one than the crystal and still carry more. An activation energy adds the cost of forming that defect from the lowest state of P in the same cell, with the host's atoms taken from or given to the perfect crystal.", "known_errors": "In random cases without a gap, a second search, twice as hard and on another potential, changed the easiest direction's value by 0.03 eV on average (2% of the mean value), and by over 0.1 eV in 4 of 32, and the other direction's by 0.02 eV on average (1% of the mean value), and by over 0.1 eV in 3 of 32. In tests, mostly of metals' grain boundaries, a new search in a cell of about twice the area changed the easiest direction's value by 0.15 eV on average (8% of the mean value), and by over 0.1 eV in 7 of 12, and the other direction's by 0.13 eV on average (6% of the mean value), and by over 0.1 eV in 3 of 11. One ordered boundary or interface at 0 K isn't a real one, which is more disordered and has many routes.", "lab_check": "This sort missed its lab check, of activation energies in metals. Differences between guests in one metal were off by 0.41 eV, or 148% of their measured size. Differences between metals' self-diffusion were off by 0.50 eV, or 54% of their measured size. Most guests' measurements are of the triple product, which includes segregation, and were compared with the route's top over the guest in the perfect crystal. The median of three of our higher-energy boundaries stood for a polycrystal. Each was taken in its easiest direction, though a real polycrystal needs the harder ones too.", "clean_boundary": {"method": "r²SCAN", "crystal": "hcp", "sigma": 7, "disorientation_deg": 21.79, "energy_J_m2": 1.841, "excess_volume_A": 0.29, "work_of_separation_J_m2": 5.22, "roomiest_hole_radius_A": 2.02, "roomiest_hole_radius_in_the_bulk_A": 1.89, "repeat_in_coincidence_cells": 1, "found_by": "A search of 1,330 trials on interatomic potentials, ranked by the learned PET-MAD, varied the grains' slide, the boundary's number of atoms and its repeat, at the crystal's composition. r²SCAN relaxed the lowest candidates, and this is the lowest of those that ended soundly, or the simplest that ties with it."}, "doubts": ["Some of these results are doubtful; see the notes after them."], "in_the_perfect_crystal": [{"defect": "P on a site", "searched": {"PET-MAD": {"starts": 5, "forms": 1}, "r²SCAN": {"forms": 1}}, "forms": [{"form": "A", "P": {"neighbours_A": {"Ru": [2.63, 2.63, 2.63, 2.63, 2.63, 2.64, 2.71, 2.72, 2.72, 2.72, 2.73, 2.73]}, "next_atom_beyond_those_A": 3.78, "Voronoi_volume_A3": 13.5, "from_the_nearest_Ru_site_A": 0.01, "Bader_charge_e": -0.37}, "over_the_lowest_form_eV": {"r²SCAN": 0.0}}], "lowest_form_over_the_lowest_state_of_P_here_eV": {"r²SCAN": 0.0, "PBEsol": 0.0, "RPBE": 0.0}}, {"defect": "P in place of Ru, with one Ru vacancy", "searched": {"PET-MAD": {"starts": 40, "forms": 12, "paths": 40}, "r²SCAN": {"forms": 3, "paths": 2, "further_tops_looked_at": 1}}, "forms": [{"form": "A", "P": {"neighbours_A": {"Ru": [2.57, 2.57, 2.58, 2.58, 2.66, 2.69, 2.69, 2.72, 2.72, 2.81, 2.81]}, "next_atom_beyond_those_A": 3.72, "Voronoi_volume_A3": 14.6, "from_the_nearest_Ru_site_A": 0.11, "Bader_charge_e": -0.38}, "emptiest_Ru_site_before_it_was_emptied": {"neighbours_A": {"Ru": [2.64, 2.64, 2.64, 2.64, 2.64, 2.64, 2.7, 2.7, 2.7, 2.7, 2.7, 2.7]}, "next_atom_beyond_those_A": 3.78, "Voronoi_volume_A3": 13.5}, "nearest_atom_to_that_site_now_A": 2.54, "P_to_that_A": 2.54, "over_the_lowest_form_eV": {"r²SCAN": 0.0}}, {"form": "B", "P": {"neighbours_A": {"Ru": [2.31, 2.32, 2.32, 2.32]}, "next_atom_beyond_those_A": 3.02, "Voronoi_volume_A3": 16.4, "from_the_nearest_Ru_site_A": 1.31, "Bader_charge_e": -0.11}, "emptiest_Ru_site_before_it_was_emptied": {"neighbours_A": {"Ru": [2.64, 2.64, 2.64, 2.64, 2.64, 2.64, 2.7, 2.7, 2.7, 2.7, 2.7, 2.7]}, "next_atom_beyond_those_A": 3.78, "Voronoi_volume_A3": 13.5}, "nearest_atom_to_that_site_now_A": 1.33, "P_to_that_A": 1.33, "over_the_lowest_form_eV": {"r²SCAN": 0.08}}, {"form": "C", "P": {"neighbours_A": {"Ru": [2.57, 2.58, 2.59, 2.59, 2.59, 2.6, 2.69, 2.7, 2.75, 2.85, 2.86]}, "next_atom_beyond_those_A": 3.66, "Voronoi_volume_A3": 14.4, "from_the_nearest_Ru_site_A": 0.16, "Bader_charge_e": -0.39}, "emptiest_Ru_site_before_it_was_emptied": {"neighbours_A": {"Ru": [2.64, 2.64, 2.64, 2.64, 2.64, 2.64, 2.7, 2.7, 2.7, 2.7, 2.7, 2.7]}, "next_atom_beyond_those_A": 3.78, "Voronoi_volume_A3": 13.5}, "nearest_atom_to_that_site_now_A": 2.61, "P_to_that_A": 2.71, "over_the_lowest_form_eV": {"r²SCAN": 0.09}}], "lowest_form_over_the_lowest_state_of_P_here_eV": {"r²SCAN": 2.3, "PBEsol": 2.54, "RPBE": 2.17}, "main_hops": [{"hop": 1, "between_forms": ["A", "B"], "atoms_that_move_A": [["P", 1.21]], "P_at_the_top": {"neighbours_A": {"Ru": [2.35, 2.35, 2.35, 2.35]}, "next_atom_beyond_those_A": 2.86, "Voronoi_volume_A3": 16.2, "Bader_charge_e": -0.17}, "top_over_its_two_ends_eV": {"r²SCAN": [0.1, 0.02]}, "top_over_the_lowest_form_eV": {"r²SCAN": 0.1}}, {"hop": 2, "between_forms": ["A", "C"], "atoms_that_move_A": [["Ru", 2.57]], "Ru_at_the_top": {"neighbours_A": {"P": [2.25], "Ru": [2.42, 2.54, 2.72, 2.74, 2.82]}, "next_atom_beyond_those_A": 2.93, "Voronoi_volume_A3": 17.3, "Bader_charge_e": 0.05}, "top_over_its_two_ends_eV": {"r²SCAN": [1.32, 1.23]}, "top_over_the_lowest_form_eV": {"r²SCAN": 1.32}}], "lowest_route_in_any_direction": {"hops_in_a_repeat": 8, "repeat_A": 4.26, "highest_hop": 2, "migration_barrier_eV": {"r²SCAN": 1.32, "PBEsol": 1.42, "RPBE": 1.18}}}, {"defect": "P as an interstitial, or on a site beside an interstitial Ru atom", "searched": {"PET-MAD": {"starts": 87, "forms": 15, "paths": 246}, "r²SCAN": {"forms": 2, "paths": 1, "further_tops_looked_at": 11}}, "forms": [{"form": "A", "P": {"neighbours_A": {"Ru": [2.13, 2.13, 2.13, 2.13, 2.13, 2.13]}, "next_atom_beyond_those_A": 3.34, "Voronoi_volume_A3": 9.7, "from_the_nearest_Ru_site_A": 1.89, "Bader_charge_e": 0.13}, "over_the_lowest_form_eV": {"r²SCAN": 0.0}}], "lowest_form_over_the_lowest_state_of_P_here_eV": {"r²SCAN": 3.06, "PBEsol": 3.37, "RPBE": 2.77}, "main_hops": [{"hop": 1, "between_forms": ["A", "A"], "atoms_that_move_A": [["P", 2.71]], "P_at_the_top": {"neighbours_A": {"Ru": [2.04, 2.07, 2.07, 2.17]}, "next_atom_beyond_those_A": 2.85, "Voronoi_volume_A3": 11.5, "Bader_charge_e": 0.52}}], "lowest_route_in_any_direction": {"hops_in_a_repeat": 1, "repeat_A": 2.7, "highest_hop": 1}}], "at_the_boundary": [{"defect": "P on a site", "searched": {"PET-MAD": {"starts": 35, "forms": 19}, "r²SCAN": {"forms": 1}}, "forms": [{"form": "A", "P": {"height_A": 0.74, "neighbours_A": {"Ru": [2.3, 2.38, 2.46, 2.5, 2.52, 2.53, 2.61, 2.62, 2.7]}, "next_atom_beyond_those_A": 3.36, "Voronoi_volume_A3": 12.9, "from_the_nearest_Ru_site_A": 0.31, "Bader_charge_e": -0.31}, "over_the_lowest_form_eV": {"r²SCAN": 0.0}}], "lowest_form_over_the_lowest_state_of_P_here_eV": {"r²SCAN": 0.0, "PBEsol": 0.0, "RPBE": 0.0}}, {"defect": "P in place of Ru, with one Ru vacancy", "searched": {"PET-MAD": {"starts": 292, "forms": 292, "paths": 741}, "r²SCAN": {"forms": 15, "paths": 7, "further_tops_looked_at": 15}}, "forms": [{"form": "A", "P": {"height_A": 0.74, "neighbours_A": {"Ru": [2.27, 2.3, 2.43, 2.52, 2.52, 2.53, 2.58, 2.58, 2.71]}, "next_atom_beyond_those_A": 3.33, "Voronoi_volume_A3": 12.5, "from_the_nearest_Ru_site_A": 0.27, "Bader_charge_e": -0.28}, "emptiest_Ru_site_before_it_was_emptied": {"height_A": 0.61, "neighbours_A": {"Ru": [2.38, 2.41, 2.55, 2.62, 2.62, 2.65, 2.65, 2.69, 2.91, 3.07, 3.07]}, "next_atom_beyond_those_A": 3.51, "Voronoi_volume_A3": 14.0}, "nearest_atom_to_that_site_now_A": 2.1, "P_to_that_A": 4.27, "over_the_lowest_form_eV": {"r²SCAN": 0.0}}, {"form": "B", "P": {"height_A": 0.73, "neighbours_A": {"Ru": [2.27, 2.36, 2.42, 2.47, 2.51, 2.51, 2.61, 2.63]}, "next_atom_beyond_those_A": 3.33, "Voronoi_volume_A3": 13.4, "from_the_nearest_Ru_site_A": 0.32, "Bader_charge_e": -0.31}, "emptiest_Ru_site_before_it_was_emptied": {"height_A": 0.56, "neighbours_A": {"Ru": [2.56, 2.59, 2.61, 2.62, 2.65, 2.65, 2.65, 2.66, 2.66, 2.66, 2.66]}, "next_atom_beyond_those_A": 3.6, "Voronoi_volume_A3": 13.4}, "nearest_atom_to_that_site_now_A": 2.37, "P_to_that_A": 2.62, "over_the_lowest_form_eV": {"r²SCAN": 0.89}}, {"form": "C", "P": {"height_A": 1.92, "neighbours_A": {"Ru": [2.27, 2.37, 2.42, 2.47, 2.47, 2.5, 2.66, 2.73]}, "next_atom_beyond_those_A": 3.24, "Voronoi_volume_A3": 13.4, "from_the_nearest_Ru_site_A": 0.22, "Bader_charge_e": -0.3}, "emptiest_Ru_site_before_it_was_emptied": {"height_A": 0.56, "neighbours_A": {"Ru": [2.56, 2.59, 2.61, 2.62, 2.65, 2.65, 2.65, 2.66, 2.66, 2.66, 2.66]}, "next_atom_beyond_those_A": 3.6, "Voronoi_volume_A3": 13.4}, "nearest_atom_to_that_site_now_A": 2.41, "P_to_that_A": 2.67, "over_the_lowest_form_eV": {"r²SCAN": 0.97}}, {"form": "D", "P": {"height_A": 0.61, "neighbours_A": {"Ru": [2.35, 2.4, 2.5, 2.5, 2.55, 2.55]}, "next_atom_beyond_those_A": 3.08, "Voronoi_volume_A3": 16.0, "from_the_nearest_Ru_site_A": 1.28, "Bader_charge_e": -0.23}, "emptiest_Ru_site_before_it_was_emptied": {"height_A": 0.61, "neighbours_A": {"Ru": [2.38, 2.41, 2.55, 2.62, 2.62, 2.65, 2.65, 2.69, 2.91, 3.07, 3.07]}, "next_atom_beyond_those_A": 3.51, "Voronoi_volume_A3": 14.0}, "nearest_atom_to_that_site_now_A": 1.33, "P_to_that_A": 1.33, "over_the_lowest_form_eV": {"r²SCAN": 1.49}}, {"form": "E", "P": {"height_A": 1.33, "neighbours_A": {"Ru": [2.22, 2.3, 2.41, 2.44, 2.51, 2.57, 2.64, 2.69]}, "next_atom_beyond_those_A": 3.16, "Voronoi_volume_A3": 13.0, "from_the_nearest_Ru_site_A": 0.55, "Bader_charge_e": -0.21}, "emptiest_Ru_site_before_it_was_emptied": {"height_A": 0.56, "neighbours_A": {"Ru": [2.56, 2.59, 2.61, 2.62, 2.65, 2.65, 2.65, 2.66, 2.66, 2.66, 2.66]}, "next_atom_beyond_those_A": 3.6, "Voronoi_volume_A3": 13.4}, "nearest_atom_to_that_site_now_A": 2.39, "P_to_that_A": 4.34, "over_the_lowest_form_eV": {"r²SCAN": 2.01}}], "main_hops": [{"hop": 1, "between_forms": ["D", "C"], "atoms_that_move_A": [["Ru", 2.4], ["P", 1.49]], "P_at_the_top": {"height_A": 1.79, "neighbours_A": {"Ru": [2.25, 2.28, 2.38, 2.41, 2.42, 2.44]}, "next_atom_beyond_those_A": 2.84, "Voronoi_volume_A3": 12.7, "Bader_charge_e": -0.19}, "top_over_its_two_ends_eV": {"r²SCAN": [0.73, 1.24]}, "top_over_the_lowest_form_eV": {"r²SCAN": 2.21}}, {"hop": 2, "between_forms": ["E", "B"], "atoms_that_move_A": [["P", 3.19], ["Ru", 1.51]], "P_at_the_top": {"height_A": 0.78, "neighbours_A": {"Ru": [2.19, 2.21, 2.23, 2.32]}, "next_atom_beyond_those_A": 2.72, "Voronoi_volume_A3": 14.8, "Bader_charge_e": -0.08}, "top_over_its_two_ends_eV": {"r²SCAN": [1.1, 2.22]}, "top_over_the_lowest_form_eV": {"r²SCAN": 3.12}}], "lowest_route_along_[0001]": {"hops_in_a_repeat": 8, "repeat_A": {"[0001]": 4.26, "[4-510]": 0.0}, "highest_hop": 1, "migration_barrier_eV": {"r²SCAN": 2.21, "PBEsol": 2.26, "RPBE": 2.01}}, "lowest_route_along_[4-510]": {"highest_hop": 2, "migration_barrier_eV": {"r²SCAN": 3.12, "PBEsol": 3.42, "RPBE": 2.89}}}, {"defect": "P as an interstitial, or on a site beside an interstitial Ru atom", "searched": {"PET-MAD": {"starts": 215, "forms": 86, "paths": 971}, "r²SCAN": {"forms": 23, "paths": 17, "further_tops_looked_at": 55}}, "forms": [{"form": "A", "P": {"height_A": 0.76, "neighbours_A": {"Ru": [2.15, 2.21, 2.33, 2.36, 2.42, 2.64, 2.68, 2.72, 2.74]}, "next_atom_beyond_those_A": 3.19, "Voronoi_volume_A3": 11.7, "from_the_nearest_Ru_site_A": 1.8, "Bader_charge_e": -0.18}, "host_atoms_well_off_their_sites": 1, "over_the_lowest_form_eV": {"r²SCAN": 0.0}}, {"form": "B", "P": {"height_A": 1.93, "neighbours_A": {"Ru": [2.16, 2.22, 2.34, 2.34, 2.42, 2.65, 2.67, 2.75, 2.76]}, "next_atom_beyond_those_A": 3.19, "Voronoi_volume_A3": 11.9, "from_the_nearest_Ru_site_A": 1.0, "Bader_charge_e": -0.18}, "Ru_atom_farthest_off_a_site": {"height_A": 0.16, "neighbours_A": {"P": [2.16], "Ru": [2.5, 2.56, 2.63, 2.64, 2.67, 2.74, 2.75, 2.82]}, "next_atom_beyond_those_A": 3.09, "Voronoi_volume_A3": 14.2, "from_the_nearest_Ru_site_A": 1.18}, "P_to_that_A": 2.16, "host_atoms_well_off_their_sites": 1, "over_the_lowest_form_eV": {"r²SCAN": 0.04}}, {"form": "C", "P": {"height_A": 0.6, "neighbours_A": {"Ru": [2.19, 2.21, 2.21, 2.41, 2.42]}, "next_atom_beyond_those_A": 2.8, "Voronoi_volume_A3": 12.9, "from_the_nearest_Ru_site_A": 1.45, "Bader_charge_e": -0.05}, "host_atoms_well_off_their_sites": 1, "over_the_lowest_form_eV": {"r²SCAN": 0.17}}, {"form": "D", "P": {"height_A": 0.65, "neighbours_A": {"Ru": [2.28, 2.3, 2.35, 2.36, 2.4, 2.46, 2.62, 2.79, 2.85]}, "next_atom_beyond_those_A": 3.19, "Voronoi_volume_A3": 12.4, "from_the_nearest_Ru_site_A": 0.64, "Bader_charge_e": -0.22}, "Ru_atom_farthest_off_a_site": {"height_A": 0.55, "neighbours_A": {"P": [2.28], "Ru": [2.3, 2.3, 2.48, 2.54, 2.61, 2.78]}, "next_atom_beyond_those_A": 2.89, "Voronoi_volume_A3": 13.3, "from_the_nearest_Ru_site_A": 1.69}, "P_to_that_A": 2.28, "host_atoms_well_off_their_sites": 1, "over_the_lowest_form_eV": {"r²SCAN": 1.18}}, {"form": "E", "P": {"height_A": 2.53, "neighbours_A": {"Ru": [2.16, 2.24, 2.36, 2.4, 2.4, 2.42, 2.58, 2.58]}, "next_atom_beyond_those_A": 3.18, "Voronoi_volume_A3": 11.9, "from_the_nearest_Ru_site_A": 0.76, "Bader_charge_e": -0.14}, "Ru_atom_farthest_off_a_site": {"height_A": 1.88, "neighbours_A": {"P": [2.16], "Ru": [2.36, 2.39, 2.56, 2.57, 2.74, 2.74, 2.82, 2.84, 2.84]}, "next_atom_beyond_those_A": 3.37, "Voronoi_volume_A3": 12.9, "from_the_nearest_Ru_site_A": 1.37}, "P_to_that_A": 2.16, "host_atoms_well_off_their_sites": 2, "over_the_lowest_form_eV": {"r²SCAN": 2.77}}], "main_hops": [{"hop": 1, "between_forms": ["C", "B"], "atoms_that_move_A": [["P", 2.16], ["Ru", 1.33]], "P_at_the_top": {"height_A": 1.29, "neighbours_A": {"Ru": [2.11, 2.13, 2.29, 2.48]}, "next_atom_beyond_those_A": 2.77, "Voronoi_volume_A3": 13.4, "Bader_charge_e": -0.05}, "top_over_its_two_ends_eV": {"r²SCAN": [0.84, 0.98]}}, {"hop": 2, "between_forms": ["E", "D"], "atoms_that_move_A": [["P", 2.16], ["Ru", 1.77], ["Ru", 1.38], ["Ru", 1.09]], "P_at_the_top": {"height_A": 1.5, "neighbours_A": {"Ru": [2.15, 2.2, 2.23, 2.41, 2.41, 2.52, 2.77, 2.8]}, "next_atom_beyond_those_A": 3.11, "Voronoi_volume_A3": 11.9, "Bader_charge_e": -0.1}, "top_over_its_two_ends_eV": {"r²SCAN": [0.62, 2.2]}, "top_over_the_lowest_form_eV": {"r²SCAN": 3.38}}], "lowest_route_along_[0001]": {"hops_in_a_repeat": 5, "repeat_A": {"[0001]": 4.26, "[4-510]": 0.0}, "highest_hop": 1, "migration_barrier_eV": {"r²SCAN": 1.02, "PBEsol": 1.09, "RPBE": 0.95}}, "lowest_route_along_[4-510]": {"hops_in_a_repeat": 11, "repeat_A": {"[0001]": 4.26, "[4-510]": 7.15}, "highest_hop": 2, "migration_barrier_eV": {"r²SCAN": 3.38, "PBEsol": 3.58, "RPBE": 3.15}}}], "result": {"in the perfect crystal": {"carried_in_r²SCAN_by": "P in place of Ru, with one Ru vacancy", "activation_energy_eV": {"r²SCAN": 3.62, "PBEsol": 3.96, "RPBE": 3.35}}, "along [0001]": {"carried_in_r²SCAN_by": "P as an interstitial, or on a site beside an interstitial Ru atom", "activation_energy_eV": {"r²SCAN": 1.51, "PBEsol": 1.69, "RPBE": 1.39}}, "along [4-510]": {"carried_in_r²SCAN_by": "P in place of Ru, with one Ru vacancy", "activation_energy_eV": {"r²SCAN": 3.77, "PBEsol": 4.17, "RPBE": 3.53}}, "segregation_energy_eV_negative_if_bound": {"r²SCAN": -2.17, "PBEsol": -2.19, "RPBE": -2.04}, "easiest_top_over_the_lowest_state_in_the_perfect_crystal_eV": {"r²SCAN": -0.67, "PBEsol": -0.51, "RPBE": -0.65}, "easiest_direction_less_the_perfect_crystal_eV": {"r²SCAN": -2.11, "PBEsol": -2.28, "RPBE": -1.96}, "agreement": "The methods agree on the sign. In r²SCAN, PBEsol and RPBE the activation energy is lower along the boundary. They span 0.32 eV, or 14% of the largest.", "with_the_segregation_energy_counted": {"about": "That difference plus the segregation energy is the change in the activation energy of the flux of P, while it's dilute and in equilibrium with the perfect crystal. A strongly bound one soon fills its sites, and then gains less.", "easiest_direction_less_the_perfect_crystal_eV": {"r²SCAN": -4.29, "PBEsol": -4.47, "RPBE": -4.01}, "agreement": "The methods agree on the sign. In r²SCAN, PBEsol and RPBE that flux has a lower activation energy along the boundary. They span 0.46 eV, or 10% of the largest."}, "log10_rates": {"about": "The common logarithm of (kT/h) exp(−E/kT), per second, with that activation energy as E. The prefactor is assumed, and entropies and correlation are left out, so it may be off by a few powers of ten.", "at_100_C": {"easiest direction": {"r²SCAN": -7.5, "PBEsol": -9.9, "RPBE": -5.9, "spread": 4.0}, "perfect crystal": {"r²SCAN": -36.0, "PBEsol": -40.6, "RPBE": -32.4, "spread": 8.2}}, "at_400_C": {"easiest direction": {"r²SCAN": 1.8, "PBEsol": 0.5, "RPBE": 2.7, "spread": 2.2}, "perfect crystal": {"r²SCAN": -14.0, "PBEsol": -16.5, "RPBE": -11.9, "spread": 4.6}}}}, "structures": {"of": "P as an interstitial, or on a site beside an interstitial Ru atom, at the boundary, relaxed in r²SCAN", "cell_A": [[4.2623, 7.1544, 0.0], [-4.2623, 7.1544, 0.0], [0.0, 0.0, 24.4834]], "boundary_at_z_A": 12.24, "symbols": "Ru Ru Ru Ru Ru Ru Ru Ru Ru Ru Ru Ru Ru Ru Ru Ru Ru Ru Ru Ru Ru Ru Ru Ru Ru Ru Ru Ru Ru Ru Ru Ru Ru Ru Ru Ru Ru Ru Ru Ru Ru Ru Ru Ru Ru Ru Ru Ru Ru Ru Ru Ru Ru Ru Ru Ru Ru Ru Ru Ru Ru Ru Ru Ru Ru Ru Ru Ru Ru Ru Ru Ru Ru Ru Ru Ru Ru Ru Ru Ru Ru Ru Ru Ru Ru Ru Ru Ru Ru Ru Ru Ru Ru Ru Ru Ru Ru Ru Ru Ru Ru Ru Ru Ru Ru Ru Ru Ru P", "lowest_form_A": [[1.07, 2.71, 0.56], [3.2, 4.31, 0.59], [1.07, 0.13, 0.99], [3.2, 1.68, 1.77], [1.07, 2.33, 22.51], [3.2, 6.45, 23.43], [1.07, 4.99, 23.68], [3.2, 1.66, 23.88], [1.07, 9.87, 0.56], [3.2, 11.46, 0.59], [1.07, 7.28, 0.99], [3.2, 8.84, 1.77], [1.07, 9.48, 22.51], [3.2, 13.6, 23.43], [1.07, 12.14, 23.68], [3.2, 8.81, 23.88], [1.07, 4.82, 2.05], [3.2, 6.3, 2.32], [1.07, 2.24, 3.11], [3.21, 3.79, 3.28], [1.08, 6.85, 3.81], [3.21, 1.2, 4.27], [1.08, 4.3, 4.75], [3.21, 5.83, 5.0], [1.09, 1.74, 5.7], [3.21, 3.27, 5.96], [1.08, 6.34, 6.49], [3.22, 0.71, 6.86], [1.09, 3.8, 7.41], [3.22, 5.33, 7.66], [1.11, 1.23, 8.34], [3.23, 2.75, 8.61], [1.06, 5.85, 9.1], [3.25, 0.22, 9.57], [1.09, 3.26, 10.1], [3.22, 4.78, 10.22], [1.15, 0.78, 11.03], [3.25, 2.29, 11.36], [1.04, 5.4, 11.64], [3.2, 4.44, 12.85], [1.07, 2.83, 12.84], [3.01, 7.01, 13.57], [3.17, 2.28, 14.29], [1.05, 0.79, 14.64], [3.18, 4.93, 15.38], [1.06, 3.37, 15.58], [3.17, 0.28, 16.19], [1.05, 5.94, 16.57], [3.18, 2.85, 17.05], [1.05, 1.33, 17.32], [3.18, 5.42, 18.02], [1.05, 3.89, 18.26], [3.18, 0.81, 18.78], [1.05, 6.44, 19.2], [3.18, 3.36, 19.71], [1.06, 1.83, 19.94], [3.18, 5.91, 20.67], [1.06, 4.39, 20.94], [3.19, 1.31, 21.37], [1.06, 6.96, 21.82], [3.19, 3.9, 22.41], [1.07, 11.97, 2.06], [3.2, 13.46, 2.32], [1.07, 9.39, 3.11], [3.21, 10.94, 3.28], [1.08, 14.0, 3.81], [3.21, 8.37, 4.26], [1.08, 11.45, 4.75], [3.21, 12.99, 5.01], [1.08, 8.89, 5.7], [3.22, 10.42, 5.96], [1.09, 13.5, 6.49], [3.22, 7.88, 6.82], [1.08, 10.95, 7.42], [3.22, 12.49, 7.66], [1.08, 8.38, 8.33], [3.22, 9.91, 8.61], [1.12, 13.01, 9.11], [3.21, 7.4, 9.39], [1.1, 10.41, 10.1], [3.24, 11.94, 10.26], [1.11, 7.92, 11.12], [3.22, 9.43, 11.39], [1.17, 12.5, 11.62], [3.22, 11.56, 12.89], [1.08, 9.99, 12.85], [3.21, 14.1, 12.4], [1.08, 12.67, 14.03], [3.18, 9.48, 14.4], [0.98, 7.99, 14.68], [3.16, 12.06, 15.44], [1.03, 10.53, 15.57], [3.18, 7.47, 16.21], [1.03, 13.09, 16.58], [3.17, 10.02, 17.04], [1.04, 8.48, 17.32], [3.18, 12.58, 18.03], [1.04, 11.04, 18.26], [3.18, 7.96, 18.81], [1.05, 13.59, 19.2], [3.18, 10.52, 19.72], [1.05, 8.99, 19.94], [3.19, 13.07, 20.67], [1.06, 11.54, 20.94], [3.19, 8.47, 21.37], [1.06, 14.11, 21.82], [3.19, 11.05, 22.41], [1.0, 5.46, 14.06], [3.44, 6.72, 11.48]], "top_of_the_easiest_route_A": [[1.07, 2.71, 0.56], [3.2, 4.31, 0.59], [1.07, 0.13, 0.99], [3.2, 1.68, 1.77], [1.07, 2.33, 22.51], [3.2, 6.45, 23.43], [1.07, 4.99, 23.68], [3.2, 1.66, 23.88], [1.07, 9.87, 0.56], [3.2, 11.46, 0.59], [1.07, 7.28, 0.99], [3.2, 8.84, 1.77], [1.07, 9.48, 22.51], [3.2, 13.6, 23.43], [1.07, 12.14, 23.68], [3.2, 8.81, 23.88], [1.08, 4.82, 2.05], [3.21, 6.3, 2.32], [1.08, 2.24, 3.11], [3.22, 3.79, 3.28], [1.09, 6.85, 3.81], [3.23, 1.2, 4.26], [1.1, 4.3, 4.75], [3.24, 5.84, 5.01], [1.11, 1.74, 5.69], [3.24, 3.27, 5.95], [1.12, 6.34, 6.48], [3.25, 0.71, 6.85], [1.12, 3.79, 7.4], [3.26, 5.32, 7.65], [1.14, 1.22, 8.32], [3.26, 2.75, 8.6], [1.14, 5.86, 9.1], [3.28, 0.22, 9.52], [1.14, 3.28, 10.09], [3.26, 4.81, 10.26], [1.22, 0.8, 10.95], [3.27, 2.29, 11.33], [1.1, 5.36, 11.62], [3.24, 4.39, 12.84], [1.09, 2.83, 12.82], [3.53, 6.79, 11.93], [1.02, 5.5, 14.03], [3.09, 2.31, 14.35], [1.04, 0.73, 14.56], [3.16, 4.91, 15.4], [1.03, 3.39, 15.59], [3.06, 0.26, 16.24], [1.01, 5.93, 16.58], [3.14, 2.87, 17.04], [1.0, 1.34, 17.32], [3.15, 5.42, 18.03], [1.02, 3.89, 18.26], [3.15, 0.81, 18.8], [1.03, 6.45, 19.2], [3.16, 3.36, 19.72], [1.03, 1.83, 19.94], [3.17, 5.91, 20.67], [1.04, 4.39, 20.94], [3.17, 1.32, 21.37], [1.04, 6.96, 21.82], [3.18, 3.9, 22.41], [1.08, 11.97, 2.05], [3.21, 13.46, 2.32], [1.08, 9.39, 3.11], [3.22, 10.94, 3.28], [1.09, 14.0, 3.81], [3.23, 8.36, 4.26], [1.1, 11.45, 4.75], [3.23, 12.99, 5.01], [1.1, 8.89, 5.7], [3.24, 10.42, 5.95], [1.12, 13.5, 6.49], [3.25, 7.87, 6.83], [1.12, 10.95, 7.41], [3.26, 12.48, 7.65], [1.13, 8.38, 8.33], [3.26, 9.91, 8.61], [1.15, 13.01, 9.11], [3.26, 7.39, 9.45], [1.13, 10.4, 10.07], [3.28, 11.96, 10.24], [1.12, 7.92, 11.0], [3.26, 9.41, 11.31], [1.22, 12.41, 11.6], [3.24, 11.55, 12.86], [1.09, 9.93, 12.83], [3.28, 14.06, 12.34], [1.05, 12.72, 13.99], [3.21, 9.48, 14.39], [0.76, 8.02, 14.83], [3.15, 12.08, 15.42], [1.02, 10.55, 15.57], [3.15, 7.43, 16.18], [1.0, 13.06, 16.58], [3.14, 10.02, 17.03], [1.02, 8.49, 17.35], [3.15, 12.58, 18.03], [1.02, 11.04, 18.26], [3.16, 7.96, 18.79], [1.02, 13.59, 19.2], [3.16, 10.52, 19.72], [1.03, 8.98, 19.95], [3.17, 13.06, 20.67], [1.04, 11.54, 20.94], [3.18, 8.47, 21.37], [1.04, 14.11, 21.82], [3.18, 11.05, 22.41], [2.37, 7.52, 13.53]]}, "notes_on_the_results": {"doubts": ["For P as an interstitial, or on a site beside an interstitial Ru atom, at the boundary: in this narrow cell it can travel through its periodic image, by a closed row of displaced atoms or by leaving a part of itself behind, which is no lone defect's route. Such forms, and the hops whose proposed paths do so, were set aside. ", "For P as an interstitial, or on a site beside an interstitial Ru atom, at the boundary: its highest hop along [4-510] moves 4 atoms at once, by 6.4 Å in all, in a cell only 8.3 Å wide, so its barrier may depend on that width."]}, "run_times": ["search for forms and paths on the learned potential PET-MAD, 45 runs (95 to 109 atoms): 3 to 1,724 s each on 8 vCPUs (AMD EPYC, Intel Xeon).", "search for forms and paths on the learned potential PET-MAD, 3 runs (107 to 109 atoms): 2,344 to 5,649 s each on 16 vCPUs (AMD EPYC).", "r²SCAN relaxations of forms, paths and saddles in the DFT code, 125 runs (95 to 109 atoms): 131 to 5,638 s each on 8 vCPUs (AMD EPYC, AMD EPYC 9755, Intel Xeon, Intel Xeon 6975P-C).", "r²SCAN single point, with a search for lower electronic states, in the DFT code, 15 runs (107 to 109 atoms): 35 to 56 s each on one H100.", "PBEsol stresses of the perfect crystal, for its lattice, in the DFT code (2 atoms): 13 s on 16 vCPUs (AMD EPYC).", "PBEsol single point, with a search for lower electronic states, in the DFT code, 15 runs (95 to 109 atoms): 238 to 1,355 s each on 8 vCPUs (AMD EPYC, AMD EPYC 9755, Intel Xeon).", "RPBE stresses of the perfect crystal, for its lattice, in the DFT code (2 atoms): 13 s on 16 vCPUs (AMD EPYC).", "RPBE single point, with a search for lower electronic states, in the DFT code, 15 runs (95 to 109 atoms): 251 to 1,369 s each on 8 vCPUs (AMD EPYC, AMD EPYC 9755, Intel Xeon).", "r²SCAN single point, with a search for lower electronic states, in the DFT code (108 atoms): 37 s on one H200.", "r²SCAN single point, with a search for lower electronic states, in the DFT code, 9 runs (95 to 97 atoms): 567 to 1,346 s each on 8 vCPUs (AMD EPYC, Intel Xeon)."]}